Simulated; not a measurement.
{"formula": "Ba3Mg2In4", "space_group": "C2/m", "property": "relaxed structure and formation energy", "method": {"name": "r²SCAN", "program": "dft", "known_error": "On alloys and other crystals with few anions or none in our tests, it missed measured formation enthalpies by 0.05 eV per atom and volumes by 1.5% on average. Its competing phases and elements may have used any of our builds. Put on one zero, their energies agreed within 0.13 meV per atom in nine of ten, but about one magnetic run in fifty ended in another state."}, "notes": ["A learned potential took the relaxation's first steps, and DFT finished it. No distortion of lower symmetry was looked for, except any that an order of spins or orbitals brings, so the crystal may be unstable against one.", "The hull is built from a list of measured and predicted phases of these elements, in the same method. Most of those were relaxed by a learned potential and then loosely by DFT, which in a few left the potential's cell as it was.", "The states at the Fermi level are averaged over about 0.1 eV.", "A label such as Ba1 counts that element's sites, in the structure's order.", "The formation energy is relative to bcc Ba, hcp Mg and tetragonal In.", "Our list of phases has no other structure of this formula, so none was compared."], "values": {"formation_energy_eV_per_atom": -0.461, "energy_above_hull_meV_per_atom": 51, "cohesive_energy_eV_per_atom": 2.59, "band_gap_eV": 0.0, "states_at_fermi_level_per_eV_per_atom": 0.66, "unenhanced_sommerfeld_coefficient_mJ_per_K2_per_mol_of_atoms": 1.56, "density_g_per_cm3": 4.88, "volume_Å3_per_atom": 34.79, "magnetic_order": "none", "dimensions_of_bonding": 3, "is_polar": false, "nearest_neighbours_Å": {"Mg–In": 2.97, "Ba–Mg": 3.62, "Ba–In": 3.63}, "neighbours": {"Ba1": "8 In (2 at 3.69, 4 at 3.78 and 2 at 4.03 Å) and 4 Mg at 4.32 Å", "Ba2": "4 Mg (2 at 3.62, 1 at 3.66 and 1 at 3.80 Å), 8 In at 3.63 to 3.95 Å and 1 Ba at 4.29 Å", "Mg": "4 In (2 at 2.97, 1 at 3.02 and 1 at 3.29 Å), 6 Ba (4 at 3.62 to 3.80 and 2 at 4.32 Å) and 2 Mg at 4.15 Å", "In1": "3 Mg (2 at 2.97 and 1 at 3.29 Å), 1 In at 3.13 Å and 6 Ba at 3.65 to 4.03 Å", "In2": "1 Mg at 3.02 Å, 2 In at 3.03 Å and 6 Ba at 3.63 to 3.78 Å"}, "lowest_mixture_of_other_formulas": [{"formula": "BaMgIn", "space_group": "P4/nmm", "share_of_atoms": 0.667, "formation_energy_eV_per_atom": -0.439, "structure_is_from": "Alexandria"}, {"formula": "BaIn2", "space_group": "Imma", "share_of_atoms": 0.333, "formation_energy_eV_per_atom": -0.655, "structure_is_from": "the Materials Project"}], "energy_above_that_mixture_meV_per_atom": 51}, "structure": {"cell": {"a": 12.662, "b": 5.148, "c": 10.035, "beta": 106.78}, "sites": [["Ba", "2a", 0, 0, 0], ["Ba", "4i", 0.3653, 0, 0.312], ["Mg", "4i", 0.3286, 0, 0.6603], ["In", "4i", 0.0891, 0, 0.4196], ["In", "4i", 0.2718, 0, 0.9324]], "relaxed_in": "r²SCAN", "before_relaxation": {"source": "a calculated one from the Alexandria database", "space_group": "C2/m", "cell": {"a": 12.605, "b": 5.211, "c": 10.081, "beta": 107.46}, "sites": [["Ba", "2a", 0, 0, 0], ["Ba", "4i", 0.3631, 0, 0.3124], ["Mg", "4i", 0.3296, 0, 0.6597], ["In", "4i", 0.0877, 0, 0.4179], ["In", "4i", 0.2717, 0, 0.931]]}}, "notes_on_the_results": {"notes": ["The relaxed crystal is itself among the listed phases, one from Alexandria.", "No moments survive from a start with parallel spins. The first, coarse run had moments, which died in the relaxation."]}, "run_times": {"relaxation_and_ground_state": ["The learned potential PET-MAD, first guess at the structure, which DFT may not use (9 atoms): 14 s on 4 vCPUs (AMD EPYC).", "r²SCAN single point, 3 runs (9 atoms): from 11 s (98 k-points, light settings) to 24 s (98 k-points, spin-polarised, light settings) on 4 vCPUs (AMD EPYC), summing to 57 s.", "r²SCAN single point (9 atoms, 300 k-points): 9 s on 16 vCPUs (AMD EPYC).", "r²SCAN relaxation, 2 runs (9 atoms, 120 k-points, spin-polarised, 6 steps): 37 to 46 s each on 16 vCPUs (AMD EPYC).", "r²SCAN single point with band energies (9 atoms, 180 k-points, bands at 229 k-points): 17 s on 16 vCPUs (AMD EPYC).", "Together these used 34 vCPU-minutes."]}}